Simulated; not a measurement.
{"formula": "Eu2B5O9Cl", "space_group": "Pnn2", "property": "band gap", "method": {"name": "HSE06, without phonons or spin–orbit coupling", "program": "our DFT code", "known_error": "In our tests on three rock-salt chalcogenides of divalent europium, HSE06's gap was 1 to 1.5 eV narrower than the measured one, and we have no test on its other compounds."}, "notes": ["With divalent europium this gap depends on the code: VASP's is usually about 0.3 eV narrower than our DFT code's.", "HSE06 with spin–orbit coupling isn't set up here for magnets.", "Coordinates of k are in the reciprocal axes of the conventional cell.", "The remaining notes are on the crystal's structure and ground state.", "r²SCAN can make the volume of a compound of divalent Eu 5% too small.", "r²SCAN puts europium's filled 4f states too high, so the real gap may be much wider than r²SCAN's.", "r²SCAN can choose the wrong magnetic order, or give one to a crystal that really has none."], "structure": {"cell": {"a": 11.285, "b": 11.379, "c": 6.507}, "sites": [["Eu", "4c", 0.0496, 0.2475, 0], ["Eu", "4c", 0.2406, 0.4729, 0.3389], ["B", "4c", 0.001, 0.7464, 0.4689], ["B", "4c", 0.1744, 0.7265, 0.696], ["B", "4c", 0.1999, 0.8134, 0.344], ["B", "4c", 0.2204, 0.2074, 0.5274], ["B", "4c", 0.2328, 0.037, 0.3032], ["O", "4c", 0.0462, 0.7134, 0.6536], ["O", "4c", 0.0715, 0.79, 0.3163], ["O", "4c", 0.1167, 0.2686, 0.4264], ["O", "4c", 0.179, 0.7548, 0.9139], ["O", "4c", 0.2088, 0.0777, 0.495], ["O", "4c", 0.228, 0.2209, 0.7477], ["O", "4c", 0.2297, 0.9236, 0.2415], ["O", "4c", 0.2275, 0.8178, 0.5651], ["O", "4c", 0.2363, 0.6149, 0.649], ["Cl", "2a", 0, 0, 0.8934], ["Cl", "2b", 0, 0.5, 0.1437]], "relaxed_in": "r²SCAN", "starting_structure": "a measured one from the Crystallography Open Database"}, "values": {"band_gap_eV": 3.35, "gap_type": "direct", "valence_top_at": "Γ", "conduction_bottom_at": "Γ", "least_direct_gap_eV": 3.35, "band_gap_with_spin_orbit_eV": null}, "ground_state": {"method": "r²SCAN", "program": "our DFT code", "energy_above_hull_meV_per_atom": 0, "band_gap_eV": 1.11, "magnetic_order": "ferromagnetic"}, "notes_on_the_results": {"notes": ["Both edges belong to the majority spin.", "The valence bands are as high at the zone-boundary point k = (0, 0, 0.5), to within 0.01 eV."]}, "run_times": {"this_property": ["Our DFT code, HSE06 single point with band energies (68 atoms, 8 k-points, bands at 5 k-points, spin-polarised): 2.6 min on 32 vCPUs (AMD EPYC)."]}}